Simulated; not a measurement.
{"material": "PtSn₂ on In₂AsP(001)", "family": "metallic compounds on III–V and II–VI semiconductors", "design": {"semiconductor": "In2AsP", "face": "(001)", "contact": "PtSn2"}, "name": "PtSn₂ on In₂AsP(001)", "semiconductor": "In2AsP", "semiconductor_face": "(001)", "contact": "PtSn2", "contact_structure": "relaxed from COD 1539835", "contact_space_group": "Fm-3m", "spin": "none, so any magnetic order is left out", "terminating_element": null, "segregated_element": null, "method": "Periodic cells of alternating semiconductor and contact, each with two interfaces and its own orientation of the contact, which takes the strain. The learned potential PET-MAD chose each cell's endings and arrangement. Our DFT code then relaxed all but the semiconductor's middle in r²SCAN (with that build's own PAW datasets, at 570 eV). That build's own runs of the bulk crystals set its energies and levels against tables of the crystals' lattices, energies of formation and HSE06 band edges. Those tables and the comparison with measurements were made beforehand, with older builds of our DFT code. The potential searched the cell twice, on slabs with 6 and with 12 Å of the contact, and the first structure was kept unless the second was over 0.02 J/m² lower by that potential. A barrier joins r²SCAN's Fermi level to the bulk's HSE06 band edges through the electrostatic potential in that middle, with spin–orbit coupling in the valence edge. It and the interface energy are means of the cell's two interfaces. The interface energy is against the bulk semiconductor and the strained contact, whose strain energy is the learned potential's, at the chemical potentials given, which are in the middle of any range that is left free, and against the pure element for any added atoms. That with no reservoir has each cell at the potentials that favour it least, of those that the two crystals allow with the difference between the two mixed elements held as given. A relaxation has settled once its forces are under 0.12 eV/Å and the next step promises under 0.03 eV, or once they are under 0.35 eV/Å and two steps have gained under 0.03 eV.", "check_against_measurements": {"summary": "This method failed its comparison with measurements on such contacts. Against 47 published barriers of cleanly laid contacts on III–V crystals, nearly all pure metals and two on an antimony-covered face, it was 0.30 eV off (root mean square), and 0.19 eV too low on average. The difference between two contacts on one crystal was 0.22 eV off, which is worse than the 0.17 eV of predicting none, though the difference between two semiconductors under one metal did beat that. These compounds, the ordered alloys and interface energies are unchecked. So these values are this method's, and aren't known to be a real contact's.", "properties": {}}, "notes": ["with one cell, the barrier is that of the arrangement found, and another search could give a different one", "arsenic's chemical potential is against its layers as r²SCAN relaxed them, which lie much further apart than in grey arsenic", "every interface is clean and at 0 K; the search lets the outer 3 to 4 Å of each crystal mix, which for a reactive metal can take up most or all of the contact, as that may be only 11 Å thick", "the search is short and can miss the lowest arrangement, and the barriers have no image lowering or band bending", "the k-mesh is shifted to leave out the zone's centre, so states at a band's very edge aren't sampled; a negative barrier means that the Fermi level lies in the band, and its size is rough", "VASP supplied the band edges' small steps from the k-mesh to the true extrema, and the spin–orbit shift", "the two mixed elements' chemical potentials differ as the energies of formation of InAs and InP do, or as nearly as the contact allows", "In₂AsP is an ordered crystal, which stands for the alloy with equal parts"], "caution": "Some of these results are doubtful; see the notes after them.", "electron_barrier_eV": 0.09, "hole_barrier_eV": 0.66, "hse06_band_gap_eV": 0.75, "interface_energy_J_per_m2": 0.7, "interface_energy_with_no_reservoir_J_per_m2": 1.01, "values_are": "means over the cells", "cells_without_a_result": 0, "barrier_standard_error_eV": 0.14, "barrier_standard_error_is": "from the 0.14 eV by which such a contact's cells usually scatter", "chemical_potentials_against_the_elements_eV": {"In": -0.37, "As": -0.39, "P": -0.37, "Pt": -0.78, "Sn": -0.39}, "cells": [{"contact_face": "(100)", "contact_strains_percent": [3.6, 3.6], "area_angstrom2": 90.2, "formula": "As25In54P25Pt19Sn33", "electron_barrier_eV": 0.09, "hole_barrier_eV": 0.66, "interface_energy_J_per_m2": 0.7, "k_mesh": [4, 4, 1], "largest_force_eV_per_angstrom": 0.051, "relaxation_settled": true, "thickest_mixed_layer_angstrom": 0.0, "contact_atoms": 52, "contact_atoms_over_3.6_angstrom_from_the_semiconductors": 33, "structure_from_the_learned_potential": {"lattice_angstrom": [[-8.495, 4.248, 0.0], [-4.247, -8.496, 0.0], [0.835, -5.222, 44.891]], "species": ["Pt", "Pt", "Pt", "Pt", "Sn", "Sn", "Sn", "Sn", "Sn", "Sn", "Sn", "Sn", "Pt", "Pt", "Pt", "Pt", "Sn", "In", "In", "In", "In", "P", "P", "P", "P", "P", "In", "In", "In", "In", "In", "As", "As", "As", "As", "As", "In", "In", "In", "In", "In", "P", "P", "P", "P", "P", "In", "In", "In", "In", "In", "As", "As", "As", "As", "As", "In", "In", "In", "In", "In", "P", "P", "P", "P", "P", "In", "In", "In", "In", "In", "As", "As", "As", "As", "As", "In", "In", "In", "In", "In", "P", "P", "P", "P", "P", "In", "In", "In", "In", "In", "As", "As", "As", "As", "As", "In", "In", "In", "In", "In", "P", "P", "P", "P", "P", "In", "In", "In", "In", "In", "As", "As", "As", "As", "As", "In", "In", "In", "In", "In", "Pt", "Pt", "Pt", "Sn", "Sn", "Sn", "Sn", "Sn", "Sn", "Sn", "Sn", "Pt", "Pt", "Pt", "Pt", "Sn", "Sn", "Sn", "Sn", "Sn", "Sn", "Sn", "Sn", "Pt", "Pt", "Pt", "Pt", "Sn", "Sn", "Sn", "Sn", "Sn", "Sn", "Sn", "Sn"], "cartesian_positions_angstrom": [[-8.602, 0.794, -19.344], [-4.363, -1.252, -19.355], [-6.483, -5.538, -19.302], [-10.684, -3.424, -19.271], [-2.223, -2.3, -17.876], [-5.444, -3.376, -17.879], [-7.478, 2.835, -17.84], [-4.285, -6.545, -17.698], [-3.33, 0.867, -17.667], [-9.536, -1.277, -17.648], [-8.572, -4.43, -17.58], [-6.395, -0.22, -17.452], [-1.106, -0.244, -16.512], [-3.229, -4.379, -16.461], [-5.385, 2.006, -16.184], [-7.462, -2.39, -16.185], [-11.444, -4.874, -15.009], [-5.323, -3.308, -14.93], [-2.068, -2.343, -14.838], [-10.906, -1.928, -14.625], [-6.151, -7.084, -14.624], [-4.296, 2.056, -14.014], [-8.433, -2.132, -13.979], [-8.513, 2.178, -13.345], [-4.029, -2.107, -13.185], [-4.365, -6.292, -13.02], [-8.495, -4.268, -12.449], [-8.336, -0.15, -12.242], [-4.363, 0.197, -12.156], [-0.063, -0.036, -11.729], [-4.228, -4.142, -11.641], [-10.478, -4.266, -10.573], [-6.379, 0.009, -10.509], [-6.555, -4.216, -10.521], [-10.413, -0.034, -10.489], [-2.3, 0.033, -10.439], [-6.364, 2.148, -8.962], [-10.591, -2.161, -8.96], [-6.392, -6.328, -8.939], [-6.387, -2.116, -8.949], [-2.121, -2.136, -8.951], [-8.495, -6.372, -7.501], [-8.495, -2.124, -7.501], [-4.247, -6.372, -7.501], [-4.247, -2.124, -7.501], [-8.495, 2.124, -7.501], [-8.495, -4.248, -6.048], [-8.495, 0.0, -6.048], [-4.247, -4.248, -6.048], [-4.247, 0.0, -6.048], [0.0, 0.0, -6.048], [-10.618, -4.248, -4.501], [-10.618, 0.0, -4.501], [-6.371, -4.248, -4.501], [-6.371, 0.0, -4.501], [-2.124, -0.0, -4.501], [-6.371, 2.124, -2.952], [-10.618, -2.124, -2.952], [-6.371, -6.372, -2.952], [-6.371, -2.124, -2.952], [-2.124, -2.124, -2.952], [-8.495, -6.372, -1.5], [-8.495, -2.124, -1.5], [-4.247, -6.372, -1.5], [-4.247, -2.124, -1.5], [-8.495, 2.124, -1.5], [-8.495, -4.248, -0.047], [-8.495, 0.0, -0.047], [-4.247, -4.248, -0.047], [-4.247, 0.0, -0.047], [0.0, 0.0, -0.047], [-10.618, -4.248, 1.5], [-10.618, 0.0, 1.5], [-6.371, -4.248, 1.5], [-6.371, 0.0, 1.5], [-2.124, -0.0, 1.5], [-6.371, 2.124, 3.048], [-10.618, -2.124, 3.048], [-6.371, -6.372, 3.048], [-6.371, -2.124, 3.048], [-2.124, -2.124, 3.048], [-8.495, -6.372, 4.501], [-8.495, -2.124, 4.501], [-4.247, -6.372, 4.501], [-4.247, -2.124, 4.501], [-8.495, 2.124, 4.501], [-8.495, -4.248, 5.954], [-8.495, 0.0, 5.954], [-4.247, -4.248, 5.954], [-4.247, 0.0, 5.954], [0.0, 0.0, 5.954], [-10.618, -4.248, 7.501], [-10.618, 0.0, 7.501], [-6.371, -4.248, 7.501], [-6.371, 0.0, 7.501], [-2.124, -0.0, 7.501], [-6.38, 2.132, 9.04], [-10.639, -2.134, 9.07], [-6.365, -6.386, 9.039], [-6.372, -2.118, 9.045], [-2.121, -2.112, 9.037], [-4.246, 2.054, 10.475], [-4.234, -2.013, 10.485], [-8.501, 2.189, 10.498], [-8.488, -2.152, 10.509], [-4.286, -6.467, 10.541], [-4.259, -4.217, 11.754], [-8.352, 0.043, 11.863], [-8.54, -4.337, 11.897], [-4.202, 0.052, 12.094], [-0.121, -0.053, 12.151], [-10.556, -0.06, 13.219], [-6.366, -4.232, 13.368], [-10.613, -4.395, 13.546], [-6.36, 0.033, 13.604], [-2.222, 0.01, 13.942], [-2.978, -2.4, 14.718], [-10.659, -2.121, 14.847], [-6.691, -2.19, 14.986], [-4.987, -5.783, 15.008], [-6.356, 2.109, 15.298], [-2.259, 0.913, 16.361], [-4.567, -3.316, 16.619], [-8.803, -1.5, 16.682], [-4.453, 1.906, 17.623], [-7.774, 0.807, 17.643], [-0.184, -0.246, 17.627], [-9.984, -3.608, 17.779], [-3.429, -1.142, 17.756], [-2.42, -4.495, 17.783], [-5.649, -5.504, 17.928], [-6.645, -2.336, 17.994], [-5.604, -0.085, 19.313], [-1.355, -2.28, 19.315], [-7.792, -4.458, 19.434], [-3.518, -6.519, 19.45], [-9.89, -3.324, 20.896], [-7.746, 0.921, 20.851], [-5.64, -5.464, 21.003], [-3.502, -1.203, 20.892], [-4.588, 1.956, 20.9], [-6.693, -2.255, 20.964], [-0.346, -0.162, 20.833], [-2.444, -4.368, 20.902], [-4.559, -3.316, 22.493], [-2.47, 0.899, 22.48], [-8.82, -1.174, 22.462], [-6.709, 3.027, 22.444], [-6.69, -2.248, 24.03], [-5.651, -5.454, 24.122], [-4.59, 1.954, 24.057], [-3.51, -1.206, 24.089], [-2.445, -4.37, 24.056], [-9.888, -3.33, 23.972], [-0.33, -0.142, 23.96], [-7.756, 0.924, 24.058]]}, "structure_relaxed_in_r2scan": {"lattice_angstrom": [[-8.495, 4.248, 0.0], [-4.247, -8.496, 0.0], [0.826, -5.217, 44.871]], "species": ["Pt", "Pt", "Pt", "Pt", "Sn", "Sn", "Sn", "Sn", "Sn", "Sn", "Sn", "Sn", "Pt", "Pt", "Pt", "Pt", "Sn", "In", "In", "In", "In", "P", "P", "P", "P", "P", "In", "In", "In", "In", "In", "As", "As", "As", "As", "As", "In", "In", "In", "In", "In", "P", "P", "P", "P", "P", "In", "In", "In", "In", "In", "As", "As", "As", "As", "As", "In", "In", "In", "In", "In", "P", "P", "P", "P", "P", "In", "In", "In", "In", "In", "As", "As", "As", "As", "As", "In", "In", "In", "In", "In", "P", "P", "P", "P", "P", "In", "In", "In", "In", "In", "As", "As", "As", "As", "As", "In", "In", "In", "In", "In", "P", "P", "P", "P", "P", "In", "In", "In", "In", "In", "As", "As", "As", "As", "As", "In", "In", "In", "In", "In", "Pt", "Pt", "Pt", "Sn", "Sn", "Sn", "Sn", "Sn", "Sn", "Sn", "Sn", "Pt", "Pt", "Pt", "Pt", "Sn", "Sn", "Sn", "Sn", "Sn", "Sn", "Sn", "Sn", "Pt", "Pt", "Pt", "Pt", "Sn", "Sn", "Sn", "Sn", "Sn", "Sn", "Sn", "Sn"], "cartesian_positions_angstrom": [[-8.563, 0.765, -19.324], [-4.348, -1.262, -19.381], [-6.501, -5.55, -19.327], [-10.659, -3.407, -19.276], [-2.196, -2.305, -17.859], [-5.407, -3.387, -17.886], [-7.473, 2.864, -17.84], [-4.288, -6.541, -17.69], [-3.348, 0.839, -17.69], [-9.524, -1.291, -17.642], [-8.554, -4.446, -17.59], [-6.38, -0.23, -17.417], [-1.125, -0.224, -16.555], [-3.209, -4.378, -16.488], [-5.369, 2.007, -16.197], [-7.445, -2.424, -16.198], [-11.439, -4.871, -15.004], [-5.347, -3.486, -14.909], [-2.087, -2.308, -14.842], [-10.894, -1.904, -14.608], [-6.177, -7.103, -14.62], [-4.318, 2.058, -13.997], [-8.412, -2.138, -13.983], [-8.514, 2.188, -13.351], [-4.086, -2.109, -13.244], [-4.376, -6.287, -13.025], [-8.5, -4.272, -12.462], [-8.328, -0.147, -12.264], [-4.373, 0.184, -12.166], [-0.075, -0.034, -11.732], [-4.214, -4.124, -11.66], [-10.479, -4.259, -10.574], [-6.385, 0.006, -10.506], [-6.55, -4.217, -10.529], [-10.406, -0.027, -10.496], [-2.311, 0.027, -10.441], [-6.366, 2.148, -8.969], [-10.595, -2.154, -8.969], [-6.386, -6.328, -8.949], [-6.385, -2.125, -8.954], [-2.12, -2.138, -8.954], [-8.495, -6.372, -7.501], [-8.495, -2.124, -7.501], [-4.247, -6.372, -7.501], [-4.247, -2.124, -7.501], [-8.495, 2.124, -7.501], [-8.495, -4.248, -6.048], [-8.495, 0.0, -6.048], [-4.247, -4.248, -6.048], [-4.247, 0.0, -6.048], [0.0, 0.0, -6.048], [-10.618, -4.248, -4.501], [-10.618, 0.0, -4.501], [-6.371, -4.248, -4.501], [-6.371, 0.0, -4.501], [-2.124, 0.0, -4.501], [-6.371, 2.124, -2.952], [-10.618, -2.124, -2.952], [-6.371, -6.372, -2.952], [-6.371, -2.124, -2.952], [-2.124, -2.124, -2.952], [-8.495, -6.372, -1.5], [-8.495, -2.124, -1.5], [-4.247, -6.372, -1.5], [-4.247, -2.124, -1.5], [-8.495, 2.124, -1.5], [-8.495, -4.248, -0.047], [-8.495, 0.0, -0.047], [-4.247, -4.248, -0.047], [-4.247, 0.0, -0.047], [0.0, 0.0, -0.047], [-10.618, -4.248, 1.5], [-10.618, 0.0, 1.5], [-6.371, -4.248, 1.5], [-6.371, 0.0, 1.5], [-2.124, 0.0, 1.5], [-6.371, 2.124, 3.048], [-10.618, -2.124, 3.048], [-6.371, -6.372, 3.048], [-6.371, -2.124, 3.048], [-2.124, -2.124, 3.048], [-8.495, -6.372, 4.501], [-8.495, -2.124, 4.501], [-4.247, -6.372, 4.501], [-4.247, -2.124, 4.501], [-8.495, 2.124, 4.501], [-8.495, -4.248, 5.954], [-8.495, 0.0, 5.954], [-4.247, -4.248, 5.954], [-4.247, 0.0, 5.954], [0.0, 0.0, 5.954], [-10.618, -4.248, 7.501], [-10.618, 0.0, 7.501], [-6.371, -4.248, 7.501], [-6.371, 0.0, 7.501], [-2.124, 0.0, 7.501], [-6.387, 2.13, 9.04], [-10.638, -2.133, 9.077], [-6.364, -6.387, 9.043], [-6.374, -2.12, 9.048], [-2.124, -2.117, 9.042], [-4.256, 2.054, 10.47], [-4.239, -2.008, 10.488], [-8.503, 2.182, 10.498], [-8.486, -2.152, 10.513], [-4.286, -6.465, 10.54], [-4.296, -4.211, 11.753], [-8.356, 0.042, 11.875], [-8.551, -4.343, 11.898], [-4.216, 0.059, 12.104], [-0.14, -0.062, 12.15], [-10.582, -0.051, 13.194], [-6.387, -4.29, 13.372], [-10.633, -4.408, 13.539], [-6.373, 0.028, 13.625], [-2.215, 0.024, 13.918], [-2.997, -2.379, 14.706], [-10.595, -2.122, 14.807], [-6.672, -2.234, 14.988], [-4.957, -5.783, 15.028], [-6.366, 2.111, 15.326], [-2.221, 0.882, 16.397], [-4.549, -3.315, 16.652], [-8.803, -1.507, 16.684], [-4.426, 1.908, 17.589], [-7.803, 0.79, 17.689], [-0.162, -0.248, 17.671], [-9.994, -3.574, 17.804], [-3.437, -1.141, 17.797], [-2.393, -4.478, 17.8], [-5.634, -5.5, 17.945], [-6.64, -2.328, 17.98], [-5.601, -0.033, 19.321], [-1.343, -2.258, 19.363], [-7.818, -4.474, 19.405], [-3.507, -6.505, 19.461], [-9.888, -3.319, 20.924], [-7.746, 0.94, 20.888], [-5.647, -5.46, 20.992], [-3.498, -1.18, 20.888], [-4.582, 1.973, 20.91], [-6.706, -2.25, 20.942], [-0.331, -0.141, 20.863], [-2.432, -4.359, 20.917], [-4.579, -3.295, 22.466], [-2.455, 0.921, 22.478], [-8.809, -1.18, 22.474], [-6.7, 3.023, 22.466], [-6.688, -2.249, 24.027], [-5.642, -5.452, 24.113], [-4.582, 1.962, 24.059], [-3.516, -1.193, 24.068], [-2.452, -4.371, 24.027], [-9.876, -3.337, 23.979], [-0.333, -0.145, 23.959], [-7.745, 0.925, 24.066]]}}], "notes_on_the_results": {"notes": ["at electron barriers under 0.10 eV the Fermi level is inside r²SCAN's own conduction band, whose electrons may hold the barrier up", "the search could add or remove atoms at the chemical potentials given, as if from a reservoir, and the interface energy includes what that gained; had the two crystals been their only source, with pure elements left over or the alloy's proportions shifted, the same cells would give 1.01 J/m², or less if those elements reacted in turn", "along (001) this ordered alloy is a stack of pure planes, and the search tried only three of each face's four endings, so which parent compound's layer meets the contact, and a surplus of up to a plane, may come from that limit or from only a slight preference"]}, "run_times": ["structure search with the learned potential PET-MAD, 2 runs (150 to 156 atoms): 479 to 525 s each on 16 vCPUs (Intel Xeon).", "r²SCAN relaxation of a contact's cell in our DFT code (156 atoms): 151 s on 32 vCPUs (AMD EPYC).", "r²SCAN single point of the bulk semiconductor in our DFT code (4 atoms): 8 s on 16 vCPUs (Intel Xeon).", "r²SCAN single points of the bulk references in our DFT code, 5 runs (1 to 4 atoms): 6 to 38 s each on 8 vCPUs (AMD EPYC, Intel Xeon).", "r²SCAN single points of the bulk references in our DFT code, 2 runs (1 to 2 atoms): 4 to 7 s each on 16 vCPUs (AMD EPYC).", "r²SCAN single point of a contact's cell in our DFT code (156 atoms): 203 s on 60 vCPUs (AMD EPYC)."]}